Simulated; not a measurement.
{"material": "W(110) on TaN-ended Ta₂N(11−21) (ε-Fe₂N structure)", "family": "metal films on conducting carbides and nitrides", "design": {"metal": "W(110)", "substrate": "Ta2N(11-21):TaN"}, "interface": "W(110) on TaN-ended Ta₂N(11−21) (ε-Fe₂N structure)", "metal_structure": "bcc", "model": "A clean film on a clean face, at 0 K. It is strained to a common cell with at least six of its atoms to a layer, and never to a smaller one or a multiple of that, even where the two lattices match, so it usually meets the face at many different sites. The work of adhesion is the work to part them, or twice the metal's surface energy if that is less. The contact angle follows from it by the Young–Dupré equation.", "method": "r²SCAN+rVV10 with PAW at 450 eV, in the DFT code. The learned potential PET-MAD searched for the face's reconstruction and the film's placing, and DFT relaxed the lowest that it found, with the ceramic's lower half held and the film's outer layers rigid. There is no dipole correction. Each material's crystal and surface energy, and an insulator's band edges, were calculated once beforehand, and aren't among this design's timed runs.", "check_against_measurements": {"summary": "The work of adhesion was compared with published wetting, mostly read at second hand (Samsonov 1980, Xiao 1996, Nicholas 1998, Frage 2002, and others). Nearly all is of liquid drops, whose works were divided by 0.78, the median ratio of the liquids' measured tensions to the calculated surface energies. Only six pairs on these crystals were scored, too few for a verdict. Changes between Ag, Cu, Co and Ni on TiN were 0.89 J/m² off, against 1.68 for predicting none. The one change of substrate was 2.7 J/m² off, against a single doubtful angle for Co on ZrN, so the least change is supported only for a change of metal. On TiN and TiC, Ag, Cu, Co and Sn came out 0.5 to 1.2 J/m² too high. Pairs that reacted in the laboratory or were disputed were left out, though some are allowed here, such as Co on TiC. The angle was not scored, and the height is unchecked. Those six are all on the rock salt structure. Two that were found later, Cu on Mo₂C and Ag on Ti₂SnC, were missed by 0.1 and 0.2 J/m². The second was calculated to wet fully, so its value is just twice silver's surface energy. The other structures are unchecked, as are films of Sb, Bi and compounds.", "properties": {"work of adhesion": {"bar": "missed, with an error in a change of 1.30 J/m² where at most 0.45 was allowed, on 4 independent changes where 8 were needed", "least_change_taken_as_resolved": "1.5 J/m²"}}}, "warnings": ["This face's ending names its highest atoms, or an ionic crystal's highest cation, which needn't make up its whole outer plane.", "To fit the cell, the film is strained by over 7% in one direction, far more than a thick film would hold. The work to part is that strained film's, while the metal's surface energy, which sets the contact angle and caps the work of adhesion, is the unstrained one."], "work_of_adhesion_J_per_m2": 4.86, "work_to_part_J_per_m2": 4.86, "work_to_part_before_sides_relax_J_per_m2": 5.43, "work_to_part_by_PET_MAD_J_per_m2": 4.47, "given_back_as_sides_relax_J_per_m2": {"film": 0.22, "ceramic": 0.35}, "contact_angle_degrees": 76, "metal_surface_energy_J_per_m2": 3.91, "ceramic_surface_energy_mean_of_both_faces_J_per_m2": 2.89, "first_layer_above_highest_ceramic_atom_angstrom": 2.28, "first_layer_to_nearest_ceramic_atom": {"W–Ta": {"least_angstrom": 2.59, "mean_angstrom": 2.76, "film_atoms": 15, "film_atoms_near_the_least": 15, "near_means_within_angstrom": 0.35}, "W–N": {"least_angstrom": 2.28, "mean_angstrom": 3.23, "film_atoms": 15, "film_atoms_near_the_least": 3, "near_means_within_angstrom": 0.35}}, "in_the_top_angstrom_of_a_cell_of_the_bare_face": "2 N and 6 Ta", "area_angstrom2": 102.1, "film_principal_strains": [0.0503, -0.0827], "angle_as_laid_between_film_shortest_in_plane_bond_and_face_shortest_repeat_degrees": 19.3, "k_mesh": [4, 2, 1], "crystals": ["Ta₂N is indexed in P-31m, with a = 5.279 Å, c = 4.921 Å, as DFT relaxed it. It started from the Materials Project's entry mp-1079438, which PET-MAD relaxed first."], "structure_relaxed_by_PET_MAD": {"cell_angstrom": [[7.217, 0.0, 0.0], [-2.849, 14.149, 0.0], [0.0, 0.0, 28.195]], "elements": ["Ta", "Ta", "Ta", "Ta", "Ta", "Ta", "N", "N", "Ta", "Ta", "Ta", "Ta", "Ta", "Ta", "N", "N", "N", "N", "Ta", "Ta", "Ta", "Ta", "Ta", "Ta", "N", "N", "Ta", "Ta", "Ta", "Ta", "Ta", "Ta", "N", "N", "N", "N", "Ta", "Ta", "Ta", "Ta", "Ta", "Ta", "N", "N", "Ta", "Ta", "Ta", "Ta", "Ta", "Ta", "N", "N", "N", "N", "Ta", "Ta", "Ta", "Ta", "Ta", "Ta", "N", "N", "Ta", "Ta", "Ta", "Ta", "Ta", "Ta", "N", "N", "N", "N", "W", "W", "W", "W", "W", "W", "W", "W", "W", "W", "W", "W", "W", "W", "W", "W", "W", "W", "W", "W", "W", "W", "W", "W", "W", "W", "W", "W", "W", "W", "W", "W", "W", "W", "W", "W", "W", "W", "W", "W", "W", "W", "W", "W", "W", "W", "W", "W", "W", "W", "W", "W", "W", "W", "W", "W", "W", "W", "W", "W"], "positions_angstrom": [[2.395, 10.085, 13.555], [3.586, 3.032, 13.597], [0.178, 7.5, 13.553], [2.016, 0.586, 13.578], [4.324, 12.505, 13.535], [5.424, 5.262, 13.521], [-0.81, 12.621, 13.454], [0.306, 5.439, 13.347], [-0.61, 10.496, 13.32], [0.525, 3.33, 13.281], [1.31, 12.671, 13.411], [2.435, 5.656, 13.472], [4.586, 8.243, 13.316], [5.768, 0.957, 13.338], [4.451, 10.385, 13.319], [5.661, 3.128, 13.439], [0.807, 9.209, 12.372], [2.097, 2.242, 12.275], [-1.021, 12.749, 11.268], [0.295, 5.636, 11.247], [4.239, 10.392, 11.197], [5.573, 3.284, 11.212], [2.278, 8.018, 11.323], [3.651, 1.001, 11.257], [4.391, 8.254, 11.14], [5.762, 1.153, 11.149], [3.107, 13.186, 10.918], [4.571, 6.142, 10.939], [-0.71, 8.485, 10.922], [0.638, 1.369, 10.96], [1.215, 10.804, 10.895], [2.572, 3.778, 10.893], [0.782, 7.272, 9.937], [2.177, 0.211, 9.912], [4.637, 12.012, 9.915], [6.018, 4.898, 9.9], [4.183, 8.392, 8.951], [5.608, 1.317, 8.951], [0.828, 13.107, 8.95], [2.253, 6.033, 8.95], [-1.102, 10.75, 8.95], [0.323, 3.676, 8.95], [1.012, 10.988, 8.749], [2.437, 3.913, 8.749], [1.205, 8.873, 8.577], [2.63, 1.798, 8.577], [3.141, 11.264, 8.512], [4.566, 4.19, 8.512], [-2.169, 13.609, 8.568], [-0.744, 6.535, 8.568], [4.808, 9.898, 5.509], [6.233, 2.823, 5.509], [2.747, 7.588, 7.636], [4.171, 0.513, 7.636], [0.828, 11.184, 6.603], [2.252, 4.109, 6.603], [-1.09, 8.774, 6.528], [0.334, 1.699, 6.528], [2.791, 13.482, 6.634], [4.216, 6.408, 6.634], [-2.313, 13.731, 6.272], [-0.888, 6.657, 6.272], [-2.051, 11.605, 6.443], [-0.627, 4.531, 6.443], [-0.195, 13.973, 6.319], [1.23, 6.898, 6.319], [3.169, 9.295, 6.433], [4.594, 2.221, 6.433], [1.272, 12.807, 5.5], [2.696, 5.732, 5.5], [1.003, 9.068, 6.25], [2.428, 1.993, 6.25], [5.823, 2.665, 15.683], [8.596, 3.505, 15.88], [6.806, 5.417, 15.926], [4.862, 7.177, 15.807], [11.161, 4.515, 15.966], [9.361, 6.4, 16.035], [7.542, 8.305, 16.031], [5.578, 9.988, 15.9], [3.73, 11.879, 16.011], [10.185, 9.054, 15.976], [8.34, 11.002, 15.947], [6.464, 12.815, 15.738], [4.693, 14.801, 15.768], [9.275, 13.854, 15.82], [10.344, 1.588, 15.906], [5.354, 1.138, 18.103], [8.042, 2.055, 18.137], [6.234, 3.94, 18.127], [4.42, 5.844, 18.205], [10.757, 2.994, 18.174], [8.93, 4.876, 18.216], [7.081, 6.769, 18.218], [5.255, 8.669, 18.193], [3.407, 10.555, 18.228], [9.791, 7.729, 18.26], [7.936, 9.625, 18.247], [6.103, 11.506, 18.148], [4.296, 13.398, 18.15], [8.793, 12.461, 18.178], [6.984, 14.31, 18.111], [5.774, 2.536, 20.459], [8.471, 3.479, 20.459], [6.648, 5.366, 20.459], [4.824, 7.252, 20.459], [11.167, 4.422, 20.459], [9.344, 6.309, 20.459], [7.521, 8.195, 20.459], [5.698, 10.082, 20.459], [3.875, 11.969, 20.459], [10.218, 9.139, 20.459], [8.395, 11.025, 20.459], [6.572, 12.912, 20.459], [4.748, 14.798, 20.459], [9.268, 13.855, 20.459], [10.294, 1.592, 20.459], [5.337, 1.121, 22.695], [8.034, 2.064, 22.695], [6.211, 3.95, 22.695], [4.388, 5.837, 22.695], [10.731, 3.007, 22.695], [8.908, 4.894, 22.695], [7.084, 6.78, 22.695], [5.261, 8.667, 22.695], [3.438, 10.554, 22.695], [9.781, 7.724, 22.695], [7.958, 9.61, 22.695], [6.135, 11.497, 22.695], [4.312, 13.383, 22.695], [8.831, 12.44, 22.695], [7.008, 14.327, 22.695]]}, "structure_relaxed_by_DFT": {"cell_angstrom": [[7.217, 0.0, 0.0], [-2.849, 14.149, 0.0], [0.0, 0.0, 28.195]], "elements": ["Ta", "Ta", "Ta", "Ta", "Ta", "Ta", "N", "N", "Ta", "Ta", "Ta", "Ta", "Ta", "Ta", "N", "N", "N", "N", "Ta", "Ta", "Ta", "Ta", "Ta", "Ta", "N", "N", "Ta", "Ta", "Ta", "Ta", "Ta", "Ta", "N", "N", "N", "N", "Ta", "Ta", "Ta", "Ta", "Ta", "Ta", "N", "N", "Ta", "Ta", "Ta", "Ta", "Ta", "Ta", "N", "N", "N", "N", "Ta", "Ta", "Ta", "Ta", "Ta", "Ta", "N", "N", "Ta", "Ta", "Ta", "Ta", "Ta", "Ta", "N", "N", "N", "N", "W", "W", "W", "W", "W", "W", "W", "W", "W", "W", "W", "W", "W", "W", "W", "W", "W", "W", "W", "W", "W", "W", "W", "W", "W", "W", "W", "W", "W", "W", "W", "W", "W", "W", "W", "W", "W", "W", "W", "W", "W", "W", "W", "W", "W", "W", "W", "W", "W", "W", "W", "W", "W", "W", "W", "W", "W", "W", "W", "W"], "positions_angstrom": [[2.393, 10.111, 13.524], [3.567, 2.974, 13.574], [0.16, 7.5, 13.507], [1.919, 0.585, 13.539], [4.332, 12.473, 13.503], [5.36, 5.239, 13.474], [-0.797, 12.616, 13.461], [0.24, 5.42, 13.426], [-0.6, 10.506, 13.248], [0.513, 3.322, 13.279], [1.319, 12.7, 13.387], [2.399, 5.631, 13.418], [4.563, 8.205, 13.297], [5.823, 0.94, 13.327], [4.497, 10.329, 13.394], [5.656, 3.097, 13.447], [0.808, 9.202, 12.341], [2.085, 2.23, 12.236], [-1.0, 12.723, 11.253], [0.287, 5.631, 11.261], [4.247, 10.398, 11.213], [5.545, 3.29, 11.208], [2.27, 8.017, 11.306], [3.662, 0.969, 11.256], [4.371, 8.264, 11.129], [5.763, 1.167, 11.146], [3.119, 13.176, 10.908], [4.554, 6.142, 10.913], [-0.73, 8.492, 10.908], [0.634, 1.374, 10.948], [1.277, 10.789, 10.873], [2.604, 3.783, 10.904], [0.76, 7.265, 9.944], [2.164, 0.216, 9.915], [4.653, 12.025, 9.919], [6.031, 4.929, 9.898], [4.183, 8.392, 8.951], [5.608, 1.317, 8.951], [0.828, 13.107, 8.95], [2.253, 6.033, 8.95], [-1.102, 10.75, 8.95], [0.323, 3.676, 8.95], [1.012, 10.988, 8.749], [2.437, 3.913, 8.749], [1.205, 8.873, 8.577], [2.63, 1.798, 8.577], [3.141, 11.264, 8.512], [4.566, 4.19, 8.512], [-2.169, 13.609, 8.568], [-0.744, 6.535, 8.568], [4.808, 9.898, 5.509], [6.233, 2.823, 5.509], [2.747, 7.588, 7.636], [4.171, 0.513, 7.636], [0.828, 11.184, 6.603], [2.252, 4.109, 6.603], [-1.09, 8.774, 6.528], [0.334, 1.699, 6.528], [2.791, 13.482, 6.634], [4.216, 6.408, 6.634], [-2.313, 13.731, 6.272], [-0.888, 6.657, 6.272], [-2.051, 11.605, 6.443], [-0.627, 4.531, 6.443], [-0.195, 13.973, 6.319], [1.23, 6.898, 6.319], [3.169, 9.295, 6.433], [4.594, 2.221, 6.433], [1.272, 12.807, 5.5], [2.696, 5.732, 5.5], [1.003, 9.068, 6.25], [2.428, 1.993, 6.25], [5.806, 2.639, 15.686], [8.592, 3.479, 15.862], [6.826, 5.387, 15.827], [4.872, 7.16, 15.78], [11.168, 4.496, 15.932], [9.361, 6.414, 15.963], [7.478, 8.286, 15.975], [5.538, 10.015, 15.791], [3.696, 11.877, 15.979], [10.16, 9.043, 15.937], [8.292, 10.977, 15.885], [6.448, 12.833, 15.728], [4.669, 14.784, 15.771], [9.26, 13.848, 15.802], [10.31, 1.552, 15.861], [5.328, 1.124, 18.064], [8.02, 2.05, 18.093], [6.216, 3.934, 18.078], [4.404, 5.839, 18.145], [10.745, 2.992, 18.112], [8.914, 4.876, 18.14], [7.064, 6.761, 18.137], [5.229, 8.663, 18.112], [3.388, 10.543, 18.167], [9.769, 7.72, 18.188], [7.911, 9.617, 18.175], [6.074, 11.492, 18.082], [4.278, 13.386, 18.103], [8.766, 12.443, 18.119], [6.968, 14.302, 18.077], [5.752, 2.528, 20.392], [8.449, 3.471, 20.392], [6.626, 5.358, 20.392], [4.803, 7.244, 20.392], [11.146, 4.414, 20.392], [9.323, 6.301, 20.392], [7.499, 8.187, 20.392], [5.676, 10.074, 20.392], [3.853, 11.961, 20.392], [10.196, 9.131, 20.392], [8.373, 11.017, 20.392], [6.55, 12.904, 20.392], [4.727, 14.79, 20.392], [9.246, 13.847, 20.392], [10.272, 1.584, 20.392], [5.315, 1.113, 22.627], [8.012, 2.056, 22.627], [6.189, 3.942, 22.627], [4.366, 5.829, 22.627], [10.709, 2.999, 22.627], [8.886, 4.886, 22.627], [7.063, 6.772, 22.627], [5.239, 8.659, 22.627], [3.416, 10.546, 22.627], [9.759, 7.716, 22.627], [7.936, 9.602, 22.627], [6.113, 11.489, 22.627], [4.29, 13.375, 22.627], [8.81, 12.432, 22.627], [6.986, 14.319, 22.627]]}, "run_times": ["search of a film's placings with PET-MAD (132 atoms): 121 s on 16 vCPUs (Intel Xeon).", "r²SCAN+rVV10 relaxation of a slab, 5 runs (60 to 132 atoms): 51 to 784 s each on 16 vCPUs (AMD EPYC, Intel Xeon)."]}